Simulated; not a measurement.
{"formula": "Pb(OH)Cl", "space_group": "C2/m", "property": "Seebeck coefficient against doping and temperature", "of": {"carriers": "electrons"}, "method": {"name": "Boltzmann equation at a constant relaxation time, on HSE06's bands with spin–orbit coupling, as our own script fitted them to its levels and r²SCAN's", "program": "The DFT code and BoltzTraP2 26.3.1", "known_error": "In our only tests with gaps over 1 eV in r²SCAN, on three oxides and TiCoSb, whose gaps reach 2.2 eV, it fell short of all 14 measured coefficients, typically by a third."}, "notes": ["BoltzTraP2 interpolated the bands from 341 k-points that symmetry leaves distinct, and misses further points near the edges by about 1 meV.", "Each mass is that of one parabolic band with as many electrons and the same conductivity or Seebeck coefficient.", "While one sign of carrier conducts, the coefficient depends on how the relaxation time changes with energy, and not on its length. The second set of values has scattering in proportion to the density of states, which in doped crystals missed measurements by more, nearly always falling short, and sometimes had the wrong sign.", "The highest power factor is sought among the dopings of 10¹⁷ to 10²¹ per cm³ that give the coefficient the carriers' own sign, and leave the Fermi level within 0.5 eV of the gap.", "Doping only moves the Fermi level in the static crystal's bands, which is crude at 10²¹ per cm³. Phonon drag and polarons are left out, and whether the crystal can be so doped or so heated isn't calculated.", "The remaining notes are on the crystal's structure and ground state.", "The gap in r²SCAN+rVV10 is typically 20 to 30% too narrow, by our tests.", "With spin–orbit coupling a gap in r²SCAN+rVV10 is usually too narrow, so it needn't be nearer the real one than the gap without."], "caution": "Some of these results are doubtful; see the notes after them.", "values": {"net_doping_per_cm3": [1e+18, 1e+19, 1e+20, 1e+21], "seebeck_coefficient_microvolt_per_K": {"300 K": [-473, -278, -108, -18], "600 K": [-559, -362, -174, -39], "900 K": [-606, -408, -215, -63]}, "seebeck_coefficient_with_scattering_by_density_of_states_microvolt_per_K": {"300 K": [-421, -230, -76, -6], "600 K": [-515, -319, -139, -14], "900 K": [-567, -369, -180, -23]}, "seebeck_coefficient_by_axis_microvolt_per_K": {"best conducting": {"300 K": [-477, -282, -111, -18], "600 K": [-564, -366, -178, -38], "900 K": [-610, -412, -218, -61]}, "second": {"300 K": [-476, -281, -109, -18], "600 K": [-561, -364, -175, -37], "900 K": [-607, -409, -216, -59]}, "third": {"300 K": [-440, -244, -70, -33], "600 K": [-509, -311, -120, -84], "900 K": [-554, -356, -165, -133]}}, "conductivity_over_relaxation_time_1e18_per_ohm_m_s": {"300 K": [0.059, 0.58, 5.5, 39], "600 K": [0.054, 0.54, 5.2, 39], "900 K": [0.051, 0.5, 4.9, 38]}, "conductivity_over_relaxation_time_by_axis_1e18_per_ohm_m_s": {"best conducting": {"300 K": [0.099, 0.99, 9.5, 73], "600 K": [0.094, 0.94, 9.2, 72], "900 K": [0.09, 0.9, 8.8, 70]}, "second": {"300 K": [0.062, 0.61, 5.9, 43], "600 K": [0.058, 0.58, 5.6, 42], "900 K": [0.054, 0.54, 5.3, 41]}, "third": {"300 K": [0.016, 0.15, 1.1, 2.1], "600 K": [0.011, 0.1, 0.8, 2.6], "900 K": [0.0077, 0.075, 0.63, 3.2]}}, "fermi_level_above_the_conduction_band_bottom_eV": {"300 K": [-0.08, -0.01, 0.08, 0.41], "600 K": [-0.21, -0.09, 0.06, 0.41], "900 K": [-0.37, -0.19, 0.02, 0.39]}, "conductivity_mass_in_electron_masses": {"300 K": [0.48, 0.48, 0.51, 0.71], "600 K": [0.52, 0.52, 0.54, 0.72], "900 K": [0.56, 0.56, 0.58, 0.74]}, "seebeck_mass_in_electron_masses": {"300 K": [0.85, 0.86, 0.85, 0.59], "600 K": [0.83, 0.83, 0.82, 0.65], "900 K": [0.8, 0.8, 0.78, 0.71]}, "highest_power_factor_over_relaxation_time_1e10_W_per_m_K2_s": {"300 K": 6.7, "600 K": 16, "900 K": 24}, "doping_at_that_power_factor_per_cm3": {"300 K": 6e+19, "600 K": 1e+20, "900 K": 2e+20}, "seebeck_coefficient_at_that_power_factor_microvolt_per_K": {"300 K": -140, "600 K": -156, "900 K": -164}, "gap_of_these_bands_eV": 3.48}, "structure": {"cell": {"a": 10.811, "b": 3.996, "c": 7.202, "beta": 117.46}, "sites": [["Pb", "4i", 0.1716, 0, 0.2379], ["O", "4i", 0.2002, 0, 0.5875], ["H", "4i", 0.1177, 0, 0.6078], ["Cl", "4i", 0.4334, 0, 0.1928]], "relaxed_in": "r²SCAN+rVV10", "starting_structure": "a measured one from the Crystallography Open Database"}, "ground_state": {"method": "r²SCAN+rVV10", "program": "dft", "energy_above_hull_meV_per_atom": 0, "magnetic_order": "none"}, "notes_on_the_results": {"notes": ["The bands are r²SCAN's, corrected by a fit to HSE06's own levels at 61 k-points. Near the edges the fit misses a point that is left out of it by about 1 meV, on average.", "The bands have a gap of 3.48 eV, against a gap of 2.99 eV in r²SCAN with spin–orbit coupling.", "Within 0.3 eV of their bottom, the conduction bands have minima at a point near k = (1.02, 0, −0.33) (2 valleys). Here k is in the reciprocal axes of the conventional cell. Valleys with a barrier of under 15 meV between them count as one.", "The values without an axis are for grains of all orientations side by side. In so low a symmetry the axes are the conductivity's principal ones, which are found anew at each doping and temperature. It can conduct under 5% as well along the third as it does at best, so the coefficient there is of little use."]}, "run_times": {"this_property": ["r²SCAN single point, 2 runs (8 atoms): 6 s (72 k-points) and 9 s (288 k-points) on 4 vCPUs (AMD EPYC).", "r²SCAN single point with band energies, 3 runs (8 atoms, 72 k-points): from 7 s (bands at 29 k-points) to 11 s (bands at 150 k-points) on 4 vCPUs (AMD EPYC), summing to 25 s.", "r²SCAN+SOC single point with band energies, 6 runs (8 atoms, 72 k-points): from 7 s (bands at 11 k-points) to 23 s (bands at 85 k-points) on 16 vCPUs (Intel Xeon), summing to 92 s.", "Gaussian-process model of a hybrid's correction to the bands, 3 runs: 1 to 2 s each on 4 vCPUs (AMD EPYC), summing to 4 s.", "HSE06+SOC single point with band energies, 2 runs (8 atoms, 36 k-points, light settings): 55 s (bands at 20 k-points) and 80 s (bands at 28 k-points) on 16 vCPUs (Intel Xeon).", "BoltzTraP2, band interpolation and Boltzmann transport (8 atoms, 4 bands, 341 irreducible k-points): 4 s on 4 vCPUs (AMD EPYC).", "BoltzTraP2, band interpolation and search for valleys (8 atoms, 4 bands, 341 irreducible k-points): 3 s on 4 vCPUs (AMD EPYC).", "Together these used 64 vCPU-minutes."]}}